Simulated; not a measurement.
{"formula": "La2IrZn5", "space_group": "Cmcm", "property": "optical response and colour of a metal", "method": {"name": "r²SCAN", "program": "dft", "known_error": "In our tests on 21 metals, its reflectance near 633 nm missed the measured one by 4 percentage points in the median, but by 19 to 28 in copper, TiN and AuAl₂, and in an earlier test by 38 in VN."}, "notes": ["The spectrum is that of independent particles, without local fields or spin–orbit coupling. The free electrons' damping isn't calculated, but taken as 0.1 eV. The transitions between bands are smeared by 0.1 eV, and their lifetimes, which would smooth peaks and dips, are left out.", "A reflectance is a flat surface's at normal incidence, and the colour is that of its mirror reflection in daylight. They and ε are means over polarisations. The film is free-standing and has that mean ε, and the sunlight is AM1.5G. The sphere is far smaller than the wavelength, and a value for a range is a mean over photon energy.", "r²SCAN misplaces the f levels of La, so the transitions from or to them are unreliable.", "The lowest plasmon is taken as the first energy at which ε₁ rises through zero with an ε₂ under 2, or under 5 if that zero is sharp. The strongest peak of energy loss can lie far higher. Over 8 eV ε₁ often grazes zero, so the plasmon can be many eV wide, and another zero could have counted. Its energy hasn't been tested against measurement."], "structure": {"cell": {"a": 4.317, "b": 16.395, "c": 9.034}, "sites": [["La", "4a", 0, 0, 0], ["La", "4c", 0, 0.1881, 0.25], ["Ir", "4c", 0, 0.5572, 0.25], ["Zn", "4c", 0, 0.4016, 0.25], ["Zn", "8f", 0, 0.1898, 0.6119], ["Zn", "8f", 0, 0.3483, 0.5143]], "relaxed_in": "r²SCAN", "starting_structure": "a calculated one from the Alexandria database"}, "values": {"unscreened_plasma_energy_of_free_electrons_eV": 3.15, "least_unscreened_plasma_energy_over_polarisations_eV": 2.45, "polarisation_of_plasmon_and_onset": "along a", "lowest_plasmon_eV": 12.71, "interband_onset_eV": null, "reflectance_percent": {"450 nm": 54, "550 nm": 59, "633 nm": 63, "650 nm": 63}, "permittivity_at_633_nm": {"ε1": -8.5, "ε2": 17}, "interband_ε2": {"0.5 eV": 110, "0.75 eV": 74, "1 eV": 59, "1.25 eV": 41, "1.5 eV": 25, "2 eV": 17, "3 eV": 12, "5 eV": 7.4}, "plasmonic_quality_−ε1/ε2_at_633_nm": 0.48, "colour_CIELAB": {"L*": 82, "a*": 1, "b*": 5, "C*": 5}, "sunlight_absorbed_by_an_opaque_piece_percent": 33, "daylight_through_a_10_nm_film_percent": 27, "width_of_hyperbolic_range_eV": 0.0, "absorption_of_a_small_sphere_in_water_um2_per_um3": {"400 to 700 nm": 18, "700 to 1350 nm": 4.0}, "mean_interband_ε2_from_800_to_2500_nm": 58}, "ground_state": {"method": "r²SCAN", "program": "dft", "energy_above_hull_meV_per_atom": 54, "magnetic_order": "none"}, "notes_on_the_results": {"notes": ["The free electrons' plasma energy is 3.15 eV (3.6 along a, 2.4 along b and 3.3 along c). The plasmon is given for light polarised along a, where the crystal conducts best. With the transitions between bands, the lowest plasmon lies at 12.71 eV, where that polarisation's ε₁ rises through zero and ε₂, with the free electrons' part, is 0.73.", "For light polarised along a, the ε₂ of the transitions between bands is already over 1 at 0.3 eV, the lowest energy that is looked at, so no onset is given. A clear window, in which it stays under 1 just above the plasmon, is looked for only where the plasmon lies under 5 eV.", "At 633 nm, depending on the polarisation, it reflects 58% along a, 68% along b and 62% along c, a contrast of 10 points.", "The absorption of a small sphere of it in water has no strong, clear peak between 0.5 and 5 eV, but rises to 72 μm² per μm³ by 5 eV. The sphere's plasmon needs ε₁ near −3.5 and a small ε₂.", "From 0.3 eV, the lowest energy that is looked at, to 0.45 eV, ε₁ is negative for one polarisation and positive for another. But to count as hyperbolic it has to be larger in size than ε₂ in both, and no such range is 0.05 eV wide. Within that stretch it comes nearest at 0.30 eV, where ε is −118 + 188i along a, 27 + 216i along b and −62 + 227i along c."]}, "run_times": {"this_property": ["r²SCAN single point with independent-particle optics (16 atoms, 240 k-points, 120-point k-mesh for the optics, 251 bands, k·p interpolation between the k-points): 85 s on 16 vCPUs (AMD EPYC)."]}}